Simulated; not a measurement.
{"formula": "Y2ZrCo2", "space_group": "P4/mbm", "property": "Bader charges", "method": {"name": "r²SCAN, with Bader's analysis of the density", "program": "our DFT code", "known_error": "In our tests on over 100 crystals, our DFT code's and VASP's mean charges of an element differed by 0.01 e in the median, and by about 0.3 e at most, in perchlorates, where our DFT code's match a calculation with all the electrons."}, "notes": ["A Bader charge is not an oxidation state: in a salt it's usually smaller, and in an alloy it also counts how the atoms share the space.", "Our own script averages the atoms' charges, and gives any maximum of the density on a bond between two like atoms of a non-metal or metalloid to those atoms.", "Electrons between the atoms, as in an electride, count as an atom's unless the density has a maximum there.", "The remaining notes are on the crystal's structure and ground state.", "r²SCAN puts the magnetic metals Cr, Fe and Co too low in energy beside many of their compounds, so one that has been made can seem unstable, most of all where that element is among its competing phases.", "r²SCAN can give a metal moments that are too large, or that the real one lacks, and can choose the wrong order."], "values": {"mean_charges_e": {"Y": 1.4, "Zr": 0.45, "Co": -1.62}, "mean_basin_volumes_Å3": {"Y": 17.0, "Zr": 22.8, "Co": 23.1}}, "structure": {"cell": {"a": 6.711, "c": 4.575}, "sites": [["Y", "4g", 0.1776, 0.6776, 0], ["Zr", "2b", 0, 0, 0.5], ["Co", "4h", 0.3845, 0.8845, 0.5]], "relaxed_in": "r²SCAN", "starting_structure": "a calculated one from the Alexandria database"}, "ground_state": {"method": "r²SCAN", "program": "our DFT code", "energy_above_hull_meV_per_atom": 155, "magnetic_order": "antiferromagnetic"}, "notes_on_the_results": {"notes": ["The remaining notes are on the crystal's structure and ground state.", "Another structure of this formula, one from Alexandria in space group Immm, lies 54 meV per atom below the crystal."]}, "run_times": {"this_property": ["Our DFT code, r²SCAN single point with Bader charges (20 atoms, 216 k-points, spin-polarised): 63 s on 16 vCPUs (Intel Xeon)."]}}